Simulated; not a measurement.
{"material": "amorphous Ga₄₀Sn₄₀In₂₀ oxide", "family": "amorphous oxide semiconductors", "design": {"base": "In", "second": "Ga", "second_percent": 40, "third": "Sn", "third_percent": 40, "fourth": null, "fourth_percent": 0}, "nominal_atomic_percent": {"Ga": 14.81, "In": 7.41, "O": 62.96, "Sn": 14.81}, "method": "One cell of this glass, which learned potentials quenched from the melt and DFT then relaxed. One cell's values scatter about the glass's. Springs kept the hot anions from pairing. So fast a quench leaves more disorder than a real glass has, and the composition may really crystallise or unmix. VASP then calculated the cells in r²SCAN+rVV10 at one k-point, without spin. A cell counts as relaxed if no force is over 0.15 eV/Å. A learned potential proposes how the ions follow a strain or a field, and directions in which it slides are pinned. That can leave one cell's modulus a fifth too high. The moduli are Voigt's averages, an upper bound. Neighbours are counted within 1.32 times the cation's usual distance to its three nearest anions, and their means are over the cations. The mean bond length averages each kind of bond's median. The formation energy is from the elements' crystals and molecules, whose runs had their own cutoff and k-meshes, with no correction. The electrons' responses are plain r²SCAN's. ε∞ is from our DFT code, by perturbation theory on a 3×3×3 mesh, with the cells as VASP had relaxed them. The ions' part of κ is VASP's, with Born charges from a finite field at one k-point. The spectrum is VASP's, of independent electrons on a 3×3×3 mesh, with the empty bands raised by HSE06's shift. Tauc's line is fitted where α is 30,000 to 200,000 per cm, and no gap is given where it ends well below the cells' lowest transitions. The index is at 633 nm, from our DFT code's ε∞, with that spectrum's dispersion.", "check_against_measurements": {"summary": "Against measurements on dense films and bulk glasses of oxides and oxynitrides, this method's mean error, and its root-mean-square error in a change, were: density 1% low and 5% (45 cases); Young's modulus 18% low and 21% (29 cases); index 1% high and 3% (34 cases); dielectric constant κ 3% low and 37% (76 cases); Tauc gap 13% low and 23% (31 cases, and 1 with no value). Over amorphous materials of all sorts, they were 1% high and 2% for 50 bond lengths, and 1% high and 13% for 53 coordination numbers. No formation energy or thermal conductivity was compared. Those cases had ε∞ from VASP's finite field at one k-point, so the index and κ with our DFT code's ε∞ haven't been compared with measurements.", "properties": {"density": {"bar": "met", "least_change_taken_as_resolved": "12%"}, "Young's modulus": {"bar": "missed, with an error in a change of 21% (23% among films), against a bar of 11% and 64% for predicting no change", "least_change_taken_as_resolved": "26%"}, "refractive index": {"bar": "missed, with an error in a change of 4.1% among films, against a bar of 3.5% and 19% for predicting no change", "least_change_taken_as_resolved": "7%"}, "dielectric constant κ": {"bar": "missed, with an error in a change of 37% (45% among films), against a bar of 15% and 90% for predicting no change", "least_change_taken_as_resolved": "57%"}, "mean bond length": {"bar": "missed, with an error in a change of 2.7% among films, against a bar of 2% and 22% for predicting no change", "least_change_taken_as_resolved": "4%"}, "mean coordination number": {"bar": "missed, with an error in a change of 13% (15% among films), against a bar of 10% and 69% for predicting no change", "least_change_taken_as_resolved": "17%"}}}, "atoms_in_the_cell": {"Ga": 15, "In": 7, "O": 61, "Sn": 14}, "density_g_per_cm3": 6.094, "youngs_modulus_gpa": 115.206, "mean_coordination": 5.194, "mean_bond_length_angstrom": 2.015, "formation_energy_ev_per_atom": -1.842, "static_dielectric_constant": 13.806, "refractive_index": 2.068, "bulk_modulus_gpa": 120.053, "shear_modulus_gpa": 42.985, "electronic_dielectric_constant": 4.077, "hse06_gap_between_levels_at_gamma_ev": 2.446, "failures": [], "structure_from_the_learned_potential": {"cubic_cell_side_angstrom": 10.714, "positions_angstrom": {"Ga": [[0.122, 2.383, 2.995], [2.888, 0.489, 7.365], [10.632, 1.01, 5.945], [5.001, 5.132, 1.489], [4.241, 4.999, 8.949], [8.132, 1.517, 0.616], [7.535, 1.348, 6.557], [7.212, 8.168, 5.59], [4.461, 2.739, 5.722], [2.52, 6.757, 0.778], [2.95, 10.242, 10.548], [8.817, 4.28, 9.061], [1.261, 5.796, 5.168], [2.78, 8.827, 4.998], [5.228, 9.188, 7.917]], "In": [[5.573, 1.757, 8.921], [10.287, 6.844, 9.747], [9.663, 3.832, 5.603], [1.55, 3.568, 7.981], [10.713, 4.026, 0.561], [8.125, 8.353, 1.619], [4.751, 8.544, 2.074]], "O": [[2.73, 5.359, 8.029], [1.02, 1.195, 7.366], [1.147, 10.428, 0.456], [3.879, 6.473, 2.282], [6.346, 1.325, 0.056], [9.526, 3.555, 2.393], [8.405, 4.399, 7.285], [8.448, 8.246, 6.922], [5.803, 5.121, 3.22], [0.683, 5.027, 3.617], [2.147, 10.232, 8.874], [9.04, 8.459, 10.401], [4.316, 3.376, 1.691], [9.213, 0.511, 10.045], [10.67, 7.167, 4.917], [3.688, 1.047, 0.637], [7.412, 8.882, 3.903], [7.287, 0.697, 4.844], [10.251, 6.0, 0.929], [6.28, 6.593, 5.611], [1.415, 2.275, 9.682], [9.839, 8.724, 2.739], [4.79, 1.746, 4.246], [10.356, 0.59, 2.801], [8.445, 6.375, 2.843], [8.818, 3.106, 10.482], [3.252, 2.335, 7.009], [4.724, 4.557, 5.671], [5.295, 10.495, 2.66], [1.372, 7.628, 2.063], [7.967, 10.605, 1.764], [7.822, 4.176, 4.75], [7.164, 2.487, 2.223], [6.568, 8.487, 9.028], [6.047, 9.454, 6.264], [0.332, 2.37, 4.777], [4.565, 8.396, 4.183], [7.215, 0.421, 8.112], [3.481, 8.677, 0.539], [9.975, 10.153, 5.266], [10.66, 4.576, 9.181], [2.835, 6.765, 5.175], [9.215, 1.973, 6.639], [2.178, 4.855, 0.398], [8.334, 6.028, 9.46], [10.142, 9.82, 8.085], [4.541, 6.05, 10.461], [0.714, 4.548, 6.367], [6.325, 7.756, 0.99], [1.631, 7.388, 9.956], [0.248, 7.042, 7.744], [6.121, 2.601, 6.891], [3.618, 10.372, 5.828], [4.107, 7.781, 7.882], [1.69, 8.789, 6.526], [1.228, 2.62, 1.602], [4.486, 0.087, 8.438], [2.159, 9.859, 3.629], [5.95, 5.3, 8.327], [4.158, 3.233, 9.515], [6.736, 5.006, 0.791]], "Sn": [[2.817, 2.911, 0.397], [6.529, 6.576, 10.024], [0.841, 9.646, 2.236], [5.367, 1.64, 1.878], [8.683, 10.457, 3.639], [5.331, 10.516, 4.679], [6.648, 4.757, 6.444], [10.453, 6.614, 2.842], [0.386, 0.472, 9.329], [10.376, 8.484, 6.449], [2.225, 7.383, 8.056], [7.698, 4.468, 2.646], [4.63, 6.243, 4.387], [8.306, 9.617, 8.919]]}}, "structure_relaxed_by_dft": {"cubic_cell_side_angstrom": 10.693, "positions_angstrom": {"Ga": [[0.142, 2.393, 3.009], [2.866, 0.476, 7.352], [10.603, 0.984, 5.944], [4.986, 5.122, 1.482], [4.204, 5.009, 8.924], [8.113, 1.515, 0.628], [7.502, 1.322, 6.547], [7.186, 8.153, 5.58], [4.433, 2.725, 5.697], [2.527, 6.753, 0.763], [2.986, 10.216, 10.478], [8.791, 4.265, 9.059], [1.274, 5.764, 5.158], [2.774, 8.817, 4.975], [5.228, 9.197, 7.922]], "In": [[5.552, 1.78, 8.914], [10.269, 6.83, 9.717], [9.616, 3.801, 5.625], [1.548, 3.566, 7.968], [0.006, 4.025, 0.57], [8.126, 8.306, 1.624], [4.745, 8.53, 2.066]], "O": [[2.703, 5.379, 7.987], [1.012, 1.191, 7.366], [1.162, 10.411, 0.436], [3.865, 6.465, 2.289], [6.324, 1.342, 0.061], [9.526, 3.584, 2.427], [8.364, 4.371, 7.284], [8.418, 8.214, 6.918], [5.798, 5.122, 3.215], [0.802, 5.029, 3.55], [2.119, 10.132, 8.825], [9.039, 8.448, 10.393], [4.298, 3.371, 1.698], [9.193, 0.52, 10.018], [10.645, 7.122, 4.903], [3.68, 1.041, 0.642], [7.388, 8.865, 3.889], [7.276, 0.703, 4.815], [10.221, 6.0, 0.925], [6.253, 6.579, 5.61], [1.433, 2.249, 9.657], [9.836, 8.712, 2.748], [4.772, 1.739, 4.21], [10.349, 0.594, 2.803], [8.444, 6.363, 2.858], [8.804, 3.102, 10.494], [3.236, 2.333, 7.006], [4.687, 4.549, 5.647], [5.298, 10.471, 2.641], [1.377, 7.628, 2.047], [7.962, 10.572, 1.741], [7.79, 4.166, 4.753], [7.161, 2.475, 2.239], [6.561, 8.474, 9.03], [6.041, 9.466, 6.26], [0.327, 2.36, 4.796], [4.572, 8.386, 4.182], [7.168, 0.407, 8.113], [3.498, 8.647, 0.51], [9.941, 10.112, 5.247], [10.641, 4.555, 9.164], [2.834, 6.768, 5.177], [9.187, 1.946, 6.655], [2.174, 4.847, 0.387], [8.318, 6.025, 9.432], [10.112, 9.795, 8.059], [4.519, 6.05, 10.444], [0.692, 4.528, 6.354], [6.319, 7.73, 0.992], [1.621, 7.387, 9.931], [0.245, 7.024, 7.716], [6.088, 2.587, 6.868], [3.614, 10.367, 5.816], [4.107, 7.782, 7.872], [1.665, 8.799, 6.488], [1.231, 2.604, 1.596], [4.444, 0.094, 8.494], [2.214, 9.852, 3.571], [5.926, 5.286, 8.309], [4.134, 3.241, 9.499], [6.728, 4.986, 0.778]], "Sn": [[2.811, 2.898, 0.397], [6.512, 6.562, 10.002], [0.853, 9.638, 2.215], [5.355, 1.643, 1.886], [8.669, 10.437, 3.615], [5.325, 10.49, 4.654], [6.612, 4.741, 6.431], [10.461, 6.592, 2.835], [0.39, 0.454, 9.309], [10.337, 8.447, 6.424], [2.215, 7.416, 8.033], [7.683, 4.464, 2.646], [4.615, 6.236, 4.377], [8.293, 9.601, 8.917]]}}, "run_times": ["melt and quench on the learned potential PET-MAD-S 1.6 (100 atoms): 6,092 s on 4 vCPUs (Intel Xeon).", "r²SCAN response to a field in our DFT code, 4 runs (97 to 100 atoms): 27 to 32 s each on one H100."]}